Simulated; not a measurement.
{"step": "(CH3)3CNH2* → CH3C(CH2)(CH3)NH2* + H*", "covered_by": "PhMe*, 2 in the cell, or 1.1 a nm²", "abbreviations": {"PhMe": "toluene, C7H8"}, "face": "Mo(110)", "about": "Part of a network of reactions for the thermal atomic layer deposition of Mo on itself. The slab was cut from the crystal at rev-vdW-DF2's lattice (a = 3.149 Å), and is 6.7 Å thick, with its lowest 50% of atoms held. In rev-vdW-DF2's tests of this slab with Cl, CO and an adatom, a finer k-mesh than the energies' moved an energy of adsorption by up to 0.03 eV (1.5%), a wider cell (where the site was the same) by 0.02 eV (0.8%), and more held layers by 0.02 eV (0.9%), where the percentages are of those energies' mean size. ", "method": "Plane-wave PAW DFT in our DFT code. rev-vdW-DF2 made the structures and vibrations, from starts that learned potentials proposed, and r²SCAN+rVV10, optB88-vdW and RPBE are single points on those structures. optB88-vdW is close kin to rev-vdW-DF2, so their agreement shows little. RPBE has no dispersion, so it binds large fragments too weakly, to the slab and to each other. A star marks what is adsorbed. Energies are electronic, with no zero-point energy unless they say so. PET-MAD ran with D3 dispersion. The slab is Mo100, with its lowest 50 atoms held, in a cell of 1.75 nm² by 25 Å, with a dipole correction. Its k-mesh is 2×2 shifted for structures and 3×3 for energies, which are extrapolated from a Gaussian smearing of 0.2 eV. Each energy had a search for lower electronic states. rev-vdW-DF2's also tested for a magnet, and the other methods have spin only where it found one. In a bond or a structure the slab's atoms are marked (s) and the layer's (l), and z is from the slab's highest atom under the layer alone. Atoms count as bonded within 1.22 times the sum of their covalent radii plus 0.1 Å, and hollows of different stacking aren't told apart. Wavenumbers are with the slab held still, so by the reduced mass the stretch of a bond to one of its atoms is too low, by up to about half where that atom is much the lighter. The layer is held still too, so the stretch of a heavy atom's bond to one of its light atoms can be several times too low. The layer's copies are spectators, and whatever the equation names is added to them. Every structure has that same count, which stay whole on the slab but are arranged anew, and its energy is taken against the layer alone, as its own search arranged it, which needn't be the lowest way. What is added can squeeze the spectators into the rest of a small cell, which can cost more than on a wide face at this coverage. Only a metal atom that is added, bare or in a complex, may bond to spectators, and not if one of its ligands is their like. Any other bond to one counts as another species, and so as another step. Whether such a layer would form, or last at a process's temperature, isn't tested here. Each reactant and product is at its lowest found, in a cell of its own with the whole layer.", "the_layer_alone_in_rev-vdW-DF2": {"copies_by_their_bonds": {"C to 1 Mo (×3); C to 2 Mo (×2); C to 3 Mo": 2}}, "search": "The learned potential PET-MAD began 18 scans and 40 guesses with the bonds half made, tried tops in 64 further arrangements of the spectators, and refined the lowest. DFT tried 3 of its lowest paths, and a lower one may exist. Moves between sites, of the spectators too, are taken to be faster than the step.", "known_errors": ["Against 15 barriers of small molecules on Ru, Rh, Ir and NiAl, derived from measurements (three are those of functionals that match molecular beams, one of them RPBE), the mean absolute error was 0.41 eV (46% of the mean size) in rev-vdW-DF2, 0.50 (55%) in r²SCAN+rVV10, 0.35 (39%) in optB88-vdW and 0.16 (18%) in RPBE. On average rev-vdW-DF2 put the 7 from the gas 0.56 eV (77%) too low, the 5 splittings on the surface 0.29 eV (31%) too low and the 3 recombinations 0.28 eV (22%) too high. In rev-vdW-DF2, 29 differences between them of over 0.2 eV (0.87 on average) were 58% off, and 86% had the right sign. So rev-vdW-DF2 missed our pass mark (0.2 eV and 25%, with differences under 50% off and 85% right in sign). RPBE met it. Trends between faces are barely tested. No measured case had a halogen, a precursor or a large ligand, or was on Mo or a silicide.", "That check is of clean faces. Among spectators only two values were checked, water's binding among O on Ru and CO's barrier to burning among O on Rh (with 0.44 of a layer, against the measured 0.5), and the mean absolute error was 0.18 eV (20% of the mean size) in rev-vdW-DF2, 0.33 (37%) in r²SCAN+rVV10, 0.18 (21%) in optB88-vdW and 0.27 (30%) in RPBE. These are too few for a pass.", "A lower arrangement may exist. A fragment that is no step's reactant has seldom had such a start.", "Of 161 random states and tops on covered faces, a search twice as long from another seed found one lower by over 0.1 eV for 29 (18%), by 1.12 eV at most, and only a higher one for 25. It found one for 1 of the 2 that had none.", "In 14 random cases with no spin in the narrower cells, VASP's r²SCAN+rVV10 gave the saddles' heights over their two ends within 0.008 eV of this program's on average (1.0% of their mean size), and 0.04 eV at worst."], "outcome": "The top is a saddle that was converged on DFT's forces, with a negative curvature along its mode. DFT relaxations from its two sides gave the structures before and after it. Those could stop at 0.05 eV/Å, so either may be a shelf and no true minimum.", "top_above_the_reactants_eV": {"covered": {"rev-vdW-DF2": 0.67, "r²SCAN+rVV10": 0.69, "optB88-vdW": 0.76, "RPBE": 0.95, "range": "0.28 eV, 36% of their mean size (0.09 eV without RPBE)"}, "clean": {"rev-vdW-DF2": 0.64, "r²SCAN+rVV10": 0.66, "optB88-vdW": 0.72, "RPBE": 0.87}}, "top_above_the_free_molecule_eV": {"covered": {"rev-vdW-DF2": -0.53, "r²SCAN+rVV10": -0.61, "optB88-vdW": -0.54, "RPBE": 0.79, "range": "1.40 eV, 227% of their mean size (0.08 eV without RPBE)", "signs": "differ, but only by RPBE's"}, "clean": {"rev-vdW-DF2": -0.7, "r²SCAN+rVV10": -0.83, "optB88-vdW": -0.68, "RPBE": 0.5}}, "rise_of_the_top_from_the_clean_face_eV": {"rev-vdW-DF2": 0.18, "r²SCAN+rVV10": 0.22, "optB88-vdW": 0.14, "RPBE": 0.29, "range": "0.15 eV, 72% of their mean size (0.08 eV without RPBE)", "signs": "agree"}, "rates": {"about": "By transition-state theory, at kT/h over the highest in free energy of the top and the two sides, with no tunnelling, diffusion or count of equivalent paths. Where two fragments meet, a constant is per site, and is to be multiplied by both coverages. The adsorbate's atoms vibrate harmonically on a rigid slab, with imaginary modes and those under 50 cm⁻¹ raised to that, which understates the entropy of what is loosely bound. They leave out the layer's own vibrations and the entropy of its arrangements. The products apart have no energy here, so no rise to them is counted.", "°C": [200, 300, 400], "forward": {"rev-vdW-DF2_zero_point_change_to_the_top_eV": -0.18, "rev-vdW-DF2_prefactor_over_the_top_at_300_°C_per_s": "1.2e+12", "log10_rate_constant_per_s": {"rev-vdW-DF2": [6.8, 7.7, 8.4], "r²SCAN+rVV10": [6.6, 7.6, 8.3], "optB88-vdW": [5.8, 7.0, 7.8], "RPBE": [3.8, 5.3, 6.3], "range": [3.0, 2.4, 2.1], "range_without_RPBE": [1.0, 0.7, 0.6]}}, "from_the_gas": {"about": "Of an ideal gas that is trapped at every collision, and then either leaves or takes this step, on 15 sites a nm². It assumes a free way to where the path begins, which may be a ready hole in the layer, so the real chance may be orders of magnitude lower.", "collisions_per_site_and_s_at_10_Pa": [9400.0, 8600.0, 7900.0], "log10_chance_per_collision_if_the_way_in_is_free": {"rev-vdW-DF2": [0.0, -0.1, -0.3], "r²SCAN+rVV10": [0.0, 0.0, -0.1], "optB88-vdW": [0.0, -0.1, -0.2], "RPBE": [-12.3, -10.9, -9.9], "range": [12.3, 10.9, 9.8], "range_without_RPBE": [0.0, 0.1, 0.2]}}}, "in_rev-vdW-DF2": {"apart": {"(CH3)3CNH2*": "N to 1 Mo", "H*": "H to 3 Mo"}, "along_the_path": {"before": {"eV_against_the_top_on_the_structures_mesh": -0.66, "parting_C10–H11_Å": 1.11, "bonded": "N to 1 Mo"}, "top": {"eV_against_the_top_on_the_structures_mesh": 0.0, "parting_C10–H11_Å": 1.53, "bonded": "C to 1 Mo; H to 2 Mo; N to 1 Mo"}, "after": {"eV_against_the_top_on_the_structures_mesh": -0.75, "parting_C10–H11_Å": 2.61, "bonded": "C to 1 Mo; H to 3 Mo; N to 1 Mo"}}, "at_the_top": {"bonds_to_the_slab_Å": {"C10–Mo(s)": [2.41], "H11–Mo(s)": [1.83, 2.14], "N14–Mo(s)": [2.3]}, "own_bonds_Å": {"C1–C5": 1.54, "C5–C6": 1.53, "C5–C10": 1.53, "C5–N14": 1.5}, "bader_charge_e": -0.38, "bader_charges_e": {"C1": 0.01, "C5": 0.33, "C6": 0.0, "C10": -0.22, "N14": -1.02}, "work_function_eV": {"the_layer_alone": 3.99, "with_it": 3.53}, "wavenumbers_cm-1": "1055i 63 85 97 161 195 199 237 284 340 368 404 420 474 515 533 739 764 883 901 920 961 982 1033 1062 1081 1159 1213 1288 1342 1360 1374 1413 1423 1442 1446 1552 1616 2843 2872 2926 2953 2978 2992 3008 3012 3282 3351", "to_the_nearest_spectators_Å": ["H15–H(l) 2.49", "H13–H(l) 2.58"], "structure_Å": "C1 0.00 0.00 4.48; H2 0.96 -0.16 5.00; H3 -0.81 -0.38 5.11; H4 -0.15 1.08 4.35; C5 -0.01 -0.71 3.11; C6 0.24 -2.20 3.31; H7 0.31 -2.73 2.34; H8 1.18 -2.37 3.86; H9 -0.59 -2.65 3.88; C10 -1.34 -0.44 2.40; H11 -1.37 -1.54 1.33; H12 -1.55 0.65 2.39; H13 -2.16 -0.93 2.95; N14 1.11 -0.15 2.27; H15 1.15 0.87 2.40; H16 2.01 -0.51 2.62; Mo(s) -1.51 -0.29 0.00; Mo(s) -0.59 -2.85 -0.16; Mo(s) 1.25 -0.27 -0.02; H(l) 0.30 3.16 2.83; H(l) -4.44 -0.04 2.14"}}, "notes": ["Some of the clean face's values are from a cell of another width."], "doubts": ["The barrier to getting through the layer from the gas has no estimate here, and may be what limits this step."], "run_times": ["a search for a fragment's layers with the learned potential PET-MAD (175 atoms): 1,630 s on 16 vCPUs (AMD EPYC).", "anneals by molecular dynamics, and relaxations with a learned potential, and not DFT (130 atoms): 56 s on one shared H100.", "relaxations with a learned potential, and not DFT (130 atoms): 2 s on one shared H100.", "rev-vdW-DF2 relaxation of a slab in our DFT code, 4 runs (130 atoms): 280 to 447 s each on 16 vCPUs (AMD EPYC).", "rev-vdW-DF2 single point on a slab in our DFT code, with a search for lower electronic states, 3 runs (130 to 146 atoms): 67 to 1,288 s each on 16 vCPUs (AMD EPYC, Intel Xeon).", "a search for a fragment's poses with the learned potential PET-MAD (116 atoms): 726 s on 16 vCPUs (AMD EPYC).", "a search for a step's saddles with the learned potential PET-MAD, 2 runs (116 to 146 atoms): 1,501 to 2,412 s each on 16 vCPUs (Intel Xeon).", "a search for a fragment's poses among spectators with the learned potential PET-MAD (146 atoms): 708 s on 16 vCPUs (Intel Xeon).", "rev-vdW-DF2 search for a saddle and its ends in our DFT code, with the learned potential PET-MAD choosing the steps (146 atoms): 3,345 s on 16 vCPUs (Intel Xeon).", "r²SCAN+rVV10 single point on a slab in our DFT code, with a search for lower electronic states, 2 runs (130 to 146 atoms): 367 to 510 s each on 16 vCPUs (AMD EPYC, Intel Xeon).", "optB88-vdW single point on a slab in our DFT code, with a search for lower electronic states, 2 runs (130 to 146 atoms): 108 to 123 s each on 16 vCPUs (AMD EPYC).", "RPBE single point on a slab in our DFT code, with a search for lower electronic states, 2 runs (130 to 146 atoms): 120 to 144 s each on 16 vCPUs (AMD EPYC, Intel Xeon).", "rev-vdW-DF2 force constants of an adsorbate by finite differences in our DFT code, 3 runs (146 atoms): 1,755 to 3,047 s each on 16 vCPUs (Intel Xeon)."]}